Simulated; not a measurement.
{"formula": "Sr3BN3", "space_group": "P4/mmm", "property": "point defect", "of": {"defect": "Li on Sr's site", "site": ["Sr", "2h", 0.5, 0.5, 0.2858]}, "method": {"name": "HSE06 supercell at one k-point, with the atoms held where r²SCAN left them after a search in PBEsol, and corrected for its size", "program": "VASP 6.6.1, with our DFT code for the band gap and the permittivities, and pydefect 0.10.1 for the correction", "known_error": "Only two deep acceptors' levels were checked, which were 0.06 and 0.13 eV deeper than measured; it binds localised holes less deeply than our study in r²SCAN, by up to 2 eV in the widest gaps."}, "notes": ["Charges from +1 to −1 were calculated, in a supercell of 56 atoms whose images lie 10.8 Å apart. There, at one mean-value k-point, away from Γ, VASP relaxed twelve defect structures with PBEsol, and then, with r²SCAN, the best at each charge that the defect held. A relaxation stops, often at its first step in the second functional, once it is predicted to gain under 4 meV more in the first or 8 meV in the second, and that gain is counted. One that runs out of steps may have up to 50 meV left. The size correction (after Kumagai and Oba) uses a static permittivity of 17 to 21 by axis. Of two sites it is on the one that is lowest at a charge of −1, by 0.61 eV in PBEsol. Its other charges were started only there, and on another site its levels may differ.", "Only the nearest neighbours are listed, so longer bonds may be left out.", "A shallow level's depth isn't the hybrid's own, since the model takes its mass and permittivity from the study in r²SCAN."], "structure": {"cell": {"a": 3.825, "c": 8.395}, "sites": [["Sr", "1a", 0, 0, 0], ["Sr", "2h", 0.5, 0.5, 0.2858], ["B", "1b", 0, 0, 0.5], ["N", "1c", 0.5, 0.5, 0], ["N", "2g", 0, 0, 0.3392]], "relaxed_in": "r²SCAN", "starting_structure": "a calculated one from the Open Quantum Materials Database"}, "values": {"host_band_gap_eV": 1.33, "stable_charges": [0, -1], "further_charges_may_be_stable": true, "transition_levels": [{"charges": "0/-1", "above_valence_band_eV": 0.03, "below_conduction_band_eV": 1.3, "kind": "shallow acceptor"}]}, "ground_state": {"method": "r²SCAN", "program": "our DFT code", "energy_above_hull_meV_per_atom": 0, "magnetic_order": "none"}, "notes_on_the_results": {"notes": ["VASP then ran HSE06 on two of the defect's structures and on the perfect cell, with the atoms held. Those are the states that were stable in r²SCAN or might become so, and the hybrid hasn't tested any other charge. The valence-band top is the perfect cell's highest level, moved by r²SCAN's step from its k-point to the true top, and the gap of 1.3 eV is HSE06's by our DFT code.", "As the Fermi level rises through the gap, the defect's charge goes from 0 to −1. (0/−1) is shallow: no deeper state of its hole was found, and a hydrogen-like model with a calculated band mass of 0.82 free-electron masses binds it by roughly 0.03 eV. No positive state was found to be stable in the gap (but no starting structure put a second hole into the first one's distortion).", "Counting from the valence-band top, the study from r²SCAN's energies, in the same gap, has (0/−1) at 0.18 eV. That study's energy at a charge of 0 isn't plain r²SCAN's, whose self-interaction tends to spread a carrier. The trapped hole's energy is taken from its orbital, as calculated in the same structure without that carrier.", "At a charge of −1, it has 3 N at 2.05 to 2.58 Å, where Sr had 5 N at 2.40 to 2.74 Å (of which 2 N are now 3.28 to 3.42 Å away), and lies 0.6 Å off the site.", "The remaining notes are on the crystal's structure and ground state.", "At its size, the gap in r²SCAN is typically 20 to 40% too narrow, by our tests, and can be under half the real one."]}, "run_times": {"this_property": ["Our DFT code, r²SCAN single point (7 atoms, 72 k-points): 6 s on 4 vCPUs (Intel Xeon).", "Our DFT code, HSE06 single point (7 atoms, 128 k-points): 18 s on 16 vCPUs (Intel Xeon).", "Our DFT code, r²SCAN single point with band energies (7 atoms, 144 k-points, bands at 4 k-points): 8 s on 4 vCPUs (Intel Xeon).", "Our DFT code, r²SCAN DFPT Γ-point phonons, permittivity and Born charges with their ground state (7 atoms, 192 k-points, 605-point k-mesh for the density and further k-points of its own for the field's response): 23 s on 16 vCPUs (AMD EPYC).", "pydefect, finite-size charge corrections, 15 runs: 2 to 4 s each on 4 vCPUs, summing to 33 s.", "Its runs, timed or not, include those on the perfect crystal, and the semilocal search for the defect's structures."]}}